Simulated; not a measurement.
{"formula": "C13H19ClINO", "space_group": "P-1", "property": "electric field gradients and quadrupole couplings", "method": {"name": "r²SCAN+rVV10", "program": "dft", "known_error": "In our tests on 74 crystals, 83 quadrupole couplings of various elements lay typically 10% from the measured ones, and within 25% four times in five, though small ones can be far off."}, "notes": ["The gradients are for atoms at rest. Vzz is the tensor's principal value of largest size. A coupling is the size of eQVzz/h, for the isotope's tabulated quadrupole moment Q (Stone, IAEA, INDC(NDS)-0833, 2021). A site's number counts its element's sites in the structure's order.", "Spin–orbit coupling is left out, which can move the gradients at and beside I. In our tests it moved some heavy elements' by next to nothing, and Bi's in Bi₂Se₃ by over half.", "Our tests had no ²H, and no ¹⁴N in a molecule. Where water or a CH₃, NH₃ or NH₄ group turns, a measured coupling is an average, and can be far smaller.", "The remaining notes are on the crystal's structure and ground state.", "In a crystal of molecules, the gap in r²SCAN+rVV10 was typically 35 to 45% narrower than by G₀W₀ in our tests.", "With spin–orbit coupling a gap in r²SCAN+rVV10 is usually too narrow, so it needn't be nearer the real one than the gap without."], "caution": "The crystal's structure or ground state is in some doubt; see the notes after the results.", "structure": {"cell": {"a": 7.699, "b": 7.978, "c": 14.002, "alpha": 82.54, "beta": 77.45, "gamma": 63.37}, "sites": [["C", "2i", 0.1242, 0.1694, 0.2961], ["C", "2i", 0.1843, 0.2141, 0.1879], ["C", "2i", 0.2354, 0.07, 0.1166], ["C", "2i", 0.226, 0.129, 0.0185], ["C", "2i", 0.2806, 0.883, 0.1457], ["C", "2i", 0.3035, 0.0934, 0.3462], ["C", "2i", 0.259, 0.9998, 0.9517], ["C", "2i", 0.2428, 0.5894, 0.6679], ["C", "2i", 0.2591, 0.5642, 0.7756], ["C", "2i", 0.3184, 0.7547, 0.0769], ["C", "2i", 0.3078, 0.8122, -0.0204], ["C", "2i", 0.3132, 0.7342, 0.6171], ["C", "2i", 0.3575, 0.4035, 0.6173], ["H", "2i", 0.0615, 0.0685, 0.3061], ["H", "2i", -0.0139, 0.5475, 0.68], ["H", "2i", 0.0284, 0.6706, 0.5816], ["H", "2i", 0.1878, 0.2748, -0.0032], ["H", "2i", 0.2445, 0.8651, 0.6558], ["H", "2i", 0.1769, 0.697, 0.8129], ["H", "2i", 0.2621, 0.0603, 0.4234], ["H", "2i", 0.2826, 0.8361, 0.2218], ["H", "2i", 0.2089, 0.4613, 0.8137], ["H", "2i", 0.3615, 0.1974, 0.3399], ["H", "2i", 0.419, -0.0333, 0.3115], ["H", "2i", 0.3487, 0.6105, 0.0997], ["H", "2i", 0.3063, 0.2997, 0.653], ["H", "2i", 0.3339, 0.7141, 0.9256], ["H", "2i", 0.2849, 0.7657, 0.5422], ["H", "2i", 0.3388, 0.4212, 0.541], ["H", "2i", 0.4149, 0.5146, 0.7792], ["H", "2i", 0.4724, 0.6735, 0.6143], ["H", "2i", 0.4861, 0.6471, 0.3807], ["O", "2i", 0.1865, 0.3655, 0.1635], ["N", "2i", 0.0287, 0.6544, 0.6566], ["I", "2i", 0.0741, 0.7115, 0.3926], ["Cl", "2i", 0.2298, 0.0734, 0.8315]], "relaxed_in": "r²SCAN+rVV10", "starting_structure": "a measured one from the Crystallography Open Database"}, "values": {"sites": {"C1": {"Vzz_1e21_V_per_m2": 3.49, "asymmetry": 0.31}, "C2": {"Vzz_1e21_V_per_m2": 4.85, "asymmetry": 0.1}, "C3": {"Vzz_1e21_V_per_m2": 2.23, "asymmetry": 0.49}, "C4": {"Vzz_1e21_V_per_m2": 2.79, "asymmetry": 0.14}, "C5": {"Vzz_1e21_V_per_m2": 3.37, "asymmetry": 0.14}, "C6": {"Vzz_1e21_V_per_m2": 1.5, "asymmetry": 0.13}, "C7": {"Vzz_1e21_V_per_m2": -3.49, "asymmetry": 0.61}, "C8": {"Vzz_1e21_V_per_m2": 4.07, "asymmetry": 0.08}, "C9": {"Vzz_1e21_V_per_m2": 0.68, "asymmetry": 0.49}, "C10": {"Vzz_1e21_V_per_m2": 3.12, "asymmetry": 0.07}, "C11": {"Vzz_1e21_V_per_m2": 2.93, "asymmetry": 0.25}, "C12": {"Vzz_1e21_V_per_m2": 0.99, "asymmetry": 0.13}, "C13": {"Vzz_1e21_V_per_m2": 1.06, "asymmetry": 0.28}, "H1": {"Vzz_1e21_V_per_m2": 2.54, "asymmetry": 0.08, "isotope": "2H", "quadrupole_coupling_size_MHz": 0.176, "highest_NQR_line_MHz": 0.135}, "H2": {"Vzz_1e21_V_per_m2": 2.74, "asymmetry": 0.07, "isotope": "2H", "quadrupole_coupling_size_MHz": 0.189, "highest_NQR_line_MHz": 0.145}, "H3": {"Vzz_1e21_V_per_m2": 2.55, "asymmetry": 0.06, "isotope": "2H", "quadrupole_coupling_size_MHz": 0.176, "highest_NQR_line_MHz": 0.135}, "H4": {"Vzz_1e21_V_per_m2": 2.87, "asymmetry": 0.05, "isotope": "2H", "quadrupole_coupling_size_MHz": 0.199, "highest_NQR_line_MHz": 0.152}, "H5": {"Vzz_1e21_V_per_m2": 2.76, "asymmetry": 0.04, "isotope": "2H", "quadrupole_coupling_size_MHz": 0.191, "highest_NQR_line_MHz": 0.145}, "H6": {"Vzz_1e21_V_per_m2": 2.76, "asymmetry": 0.03, "isotope": "2H", "quadrupole_coupling_size_MHz": 0.191, "highest_NQR_line_MHz": 0.145}, "H7": {"Vzz_1e21_V_per_m2": 2.72, "asymmetry": 0.04, "isotope": "2H", "quadrupole_coupling_size_MHz": 0.188, "highest_NQR_line_MHz": 0.143}, "H8": {"Vzz_1e21_V_per_m2": 2.76, "asymmetry": 0.08, "isotope": "2H", "quadrupole_coupling_size_MHz": 0.191, "highest_NQR_line_MHz": 0.147}, "H9": {"Vzz_1e21_V_per_m2": 2.76, "asymmetry": 0.03, "isotope": "2H", "quadrupole_coupling_size_MHz": 0.191, "highest_NQR_line_MHz": 0.145}, "H10": {"Vzz_1e21_V_per_m2": 2.78, "asymmetry": 0.04, "isotope": "2H", "quadrupole_coupling_size_MHz": 0.192, "highest_NQR_line_MHz": 0.146}, "H11": {"Vzz_1e21_V_per_m2": 2.83, "asymmetry": 0.05, "isotope": "2H", "quadrupole_coupling_size_MHz": 0.196, "highest_NQR_line_MHz": 0.149}, "H12": {"Vzz_1e21_V_per_m2": 2.84, "asymmetry": 0.06, "isotope": "2H", "quadrupole_coupling_size_MHz": 0.196, "highest_NQR_line_MHz": 0.15}, "H13": {"Vzz_1e21_V_per_m2": 2.77, "asymmetry": 0.05, "isotope": "2H", "quadrupole_coupling_size_MHz": 0.192, "highest_NQR_line_MHz": 0.146}, "H14": {"Vzz_1e21_V_per_m2": 2.91, "asymmetry": 0.06, "isotope": "2H", "quadrupole_coupling_size_MHz": 0.201, "highest_NQR_line_MHz": 0.154}, "H15": {"Vzz_1e21_V_per_m2": 2.72, "asymmetry": 0.04, "isotope": "2H", "quadrupole_coupling_size_MHz": 0.188, "highest_NQR_line_MHz": 0.143}, "H16": {"Vzz_1e21_V_per_m2": 2.73, "asymmetry": 0.04, "isotope": "2H", "quadrupole_coupling_size_MHz": 0.189, "highest_NQR_line_MHz": 0.144}, "H17": {"Vzz_1e21_V_per_m2": 2.77, "asymmetry": 0.03, "isotope": "2H", "quadrupole_coupling_size_MHz": 0.191, "highest_NQR_line_MHz": 0.145}, "H18": {"Vzz_1e21_V_per_m2": 2.77, "asymmetry": 0.03, "isotope": "2H", "quadrupole_coupling_size_MHz": 0.191, "highest_NQR_line_MHz": 0.145}, "H19": {"Vzz_1e21_V_per_m2": 2.68, "asymmetry": 0.03, "isotope": "2H", "quadrupole_coupling_size_MHz": 0.185, "highest_NQR_line_MHz": 0.14}, "O": {"Vzz_1e21_V_per_m2": -17.4, "asymmetry": 0.31, "isotope": "17O", "quadrupole_coupling_size_MHz": 10.8, "highest_NQR_line_MHz": 3.17}, "N": {"Vzz_1e21_V_per_m2": 2.03, "asymmetry": 0.62, "isotope": "14N", "quadrupole_coupling_size_MHz": 1.0, "highest_NQR_line_MHz": 0.909}, "I": {"Vzz_1e21_V_per_m2": 5.96, "asymmetry": 0.62, "isotope": "127I", "quadrupole_coupling_size_MHz": 99.1, "highest_NQR_line_MHz": 27.9}, "Cl": {"Vzz_1e21_V_per_m2": 35.3, "asymmetry": 0.1, "Vzz_axis": "towards a neighbouring C", "isotope": "35Cl", "quadrupole_coupling_size_MHz": 69.7, "highest_NQR_line_MHz": 34.9}}}, "ground_state": {"method": "r²SCAN+rVV10", "program": "dft", "energy_above_hull_meV_per_atom": 140, "magnetic_order": "none"}, "notes_on_the_results": {"notes": ["By Löwdin's projections, Cl's p orbital along the axis of Vzz holds 1.27 electrons, and the two across it 1.94 each on average. These counts move charge from anions to cations, so they compare only between sites with like neighbours, and to about 0.03 electron. In our tests such counts followed large changes of a gradient, but not always those of about 10%.", "The remaining notes are on the crystal's structure and ground state.", "The crystal's relaxation moved far from the starting structure.", "Its volume ends 6% smaller than in the measured structure from which it began. The calculation leaves out thermal and zero-point expansion."]}, "run_times": {"this_property": ["r²SCAN+rVV10 single point with electric field gradients (72 atoms, 60 k-points): 55 s on 16 vCPUs (Intel Xeon).", "r²SCAN+rVV10 single point (72 atoms, 60 k-points): 63 s on 16 vCPUs (Intel Xeon).", "Together these used 31 vCPU-minutes."]}}